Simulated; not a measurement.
{"title": "Electromigration barriers: the Ni adatom on Ni2Si(001)", "crystal": {"formula": "Ni2Si", "structure": "δ phase", "space group": "Pnma (62)", "r²SCAN conventional cell's edges in Å, and its angles": [4.932, 3.698, 7.009, 90.0, 90.0, 90.0]}, "face": "An ideal cut, bare and relaxed, with no search for a reconstruction or segregation. It has Ni and Si outermost. Of this plane's 6 ideal cuts it's the lowest in r²SCAN, at the exact composition. Those cuts are all between whole layers. A face with only part of its top layer wasn't among them, and can be lower.", "method": "Plane-wave PAW DFT, in a periodic slab of 96 atoms, 8.5 Å thick, with its lowest layers held, about 15 Å of vacuum and a dipole correction, at the perfect crystal's lattice at 0 K, with no spin–orbit coupling or zero-point energy. The learned potential PET-MAD proposed the starting structures, and gives none of the values. Structures and vibrations are r²SCAN's, without spin, with 0.25 eV of Gaussian smearing and k-points about 0.21 Å⁻¹ apart. Energies are single points on an interpolated mesh that is twice as fine, extrapolated from 0.15 eV of smearing to none, each with a search for lower electronic and magnetic states at 0.32 Å⁻¹. PBEsol and RPBE take those structures, scaled to their own volumes of the crystal. The smooth cutoff's middle is 480 eV in r²SCAN and 360 eV in the others. The vibrations of form 2, the saddle of hop 4 and the saddle of hop 5 were run separately, in 29 minutes on an H100, and aren't among its listed runs.", "lab_check": "This method missed its lab check. The main method differed from 11 measured barriers of a metal's own adatom, on faces of Al, Cu, Ir, Rh and W, by 22% on average (9 too high), and gave no value for 1 more. Our limit for passing is 20%. Vacancies, formation energies and compounds' faces are unchecked.", "our_tests": "In r²SCAN, on pure metals, larger slabs moved 47 defects' easiest barriers on average by 5% of their mean size (0.29 eV at most, and 8 by over 10%), their formation energies by 10% (0.22 eV, and 22), and 39 activation energies by 4% (0.28 eV, and 7). Denser k-points moved barriers and activation energies by under 1% on average, and δD's prefactor by up to twofold. Compounds' faces weren't tested so. A search can miss a lower form or route. ", "about": "As this defect travels it carries 1 Ni atom with it. A migration barrier is the highest saddle of the lowest route found on which the defect advances without end, over the lowest form that has the same atoms, which needn't lie on that route. How much it carries depends on its number too, so the activation energy adds its formation energy, with atoms taken from or given to the bulk. That is an effective energy at 300 °C, with the chemical potentials that the bulk's single defects set at the exact composition. δD is its number per area in equilibrium, with its vibrations' entropy, times its diffusion coefficient and an atom's volume, on a terrace with no steps or thermal expansion. Neither δD nor the activation energy is given where it forms for under 0.15 eV in this slab, since a face with so cheap a defect wouldn't stay as it was cut. Rates are from classical harmonic transition-state theory, with the forms in equilibrium with each other, and are poor for barriers under about 0.15 eV. All methods use r²SCAN's vibrations of all the free atoms, in which any mode under 0.8 THz counts as that, but for a saddle's unstable one. Diffusion is that of a walk on the listed hops. A hop with no prefactor of its own takes that of r²SCAN's limiting one, and a form with no vibrations of its own takes the entropy of r²SCAN's lowest. The walk's count of parallel paths can be threefold off. The temperatures stand for a working chip, an accelerated test and the hottest step in making its wiring, at zero pressure. The current's force isn't calculated here. Lengths are in Å, volumes in Å³, charges in e and moments in μB. Bader charges are rough, and are left out where the program found their basins unstable.", "search": {"about": "The potential tried the extra atom's hops, alone and in exchange with a neighbour. The defect could have at most two further misplaced atoms or empty sites, within about 5 Å, and no deeper than 1.6 Å. It sought no saddle over 7 eV. r²SCAN screened the likely hops by single points, and refined the lowest routes by climbing-image elastic bands.", "on the potential": {"forms": 9, "elastic bands": 102}, "in r²SCAN": {"single points": 13, "relaxations": 6, "elastic bands": 9}}, "effective formation energy of its lowest form, eV": {"PBEsol": -0.1}, "supercell": [[11.0927, 0.0, 0.0], [0.0, 9.8632, 0.0], [0.0, 0.0, 24.0]], "top layers of the clean face, in r²SCAN": {"Si": {"mean Bader charge": 0.47}, "Ni": {"mean Bader charge": -0.33}}, "forms, with energies over each method's lowest": [{"form": 1, "energy, eV": {"r²SCAN": 0.0, "PBEsol": 0.0, "RPBE": 0.0}, "in r²SCAN": {"parts": [{"part": "Ni adatom", "height over the top": 0.42, "straight beneath": "Ni, 6.7 down", "neighbours": {"Si": "1 at 2.21, 2 at 2.23", "Ni": "3 at 2.51"}, "Bader charge": -0.36}], "structure": {"elements, in order": "Si18Ni24Si18Ni37", "positions": [[2.7732, 3.8968, 6.5], [0.9244, 1.0348, 8.1031], [0.9244, 3.5006, 10.0044], [2.7732, 8.8284, 6.5], [0.9244, 5.9664, 8.1031], [0.9244, 8.4322, 10.0044], [6.4708, 3.8968, 6.5], [4.622, 1.0348, 8.1031], [4.622, 3.5006, 10.0044], [6.4708, 8.8284, 6.5], [4.622, 5.9664, 8.1031], [4.622, 8.4322, 10.0044], [10.1683, 3.8968, 6.5], [8.3195, 1.0348, 8.1031], [8.3195, 3.5006, 10.0044], [10.1683, 8.8284, 6.5], [8.3195, 5.9664, 8.1031], [8.3195, 8.4322, 10.0044], [2.7732, 1.6238, 6.8815], [0.9244, 3.3078, 7.7216], [2.7732, 4.7223, 8.7452], [2.7732, 2.2565, 9.3623], [2.7732, 6.5554, 6.8815], [0.9244, 8.2394, 7.7216], [2.7732, 9.6539, 8.7452], [2.7732, 7.1881, 9.3623], [6.4708, 1.6238, 6.8815], [4.622, 3.3078, 7.7216], [6.4708, 4.7223, 8.7452], [6.4708, 2.2565, 9.3623], [6.4708, 6.5554, 6.8815], [4.622, 8.2394, 7.7216], [6.4708, 9.6539, 8.7452], [6.4708, 7.1881, 9.3623], [10.1683, 1.6238, 6.8815], [8.3195, 3.3078, 7.7216], [10.1683, 4.7223, 8.7452], [10.1683, 2.2565, 9.3623], [10.1683, 6.5554, 6.8815], [8.3195, 8.2394, 7.7216], [10.1683, 9.6539, 8.7452], [10.1683, 7.1881, 9.3623], [2.7732, 1.4294, 11.6308], [2.7733, 3.7918, 13.4659], [0.8489, 0.9047, 15.039], [2.7732, 6.4042, 11.6339], [2.7732, 9.0004, 13.5665], [0.9398, 6.007, 15.0651], [6.4751, 1.4522, 11.606], [6.4509, 4.0329, 13.5968], [4.6979, 0.9047, 15.0389], [6.4677, 6.3789, 11.6371], [6.4907, 8.9384, 13.5653], [4.6066, 6.0072, 15.065], [10.1641, 1.4522, 11.6059], [10.1885, 4.0328, 13.5967], [8.3196, 0.9251, 15.026], [10.1713, 6.3789, 11.6371], [10.1485, 8.9385, 13.5653], [8.3196, 5.8341, 15.0414], [0.9279, 0.8611, 10.3768], [2.7732, 4.1295, 11.2267], [0.9353, 2.7076, 12.2377], [0.8904, 0.2623, 12.8152], [2.7733, 1.5775, 13.9617], [0.9313, 3.2454, 14.6999], [0.9225, 5.794, 10.3955], [2.7732, 9.016, 11.239], [0.9104, 7.6395, 12.2682], [0.9586, 5.1866, 12.8869], [2.7732, 6.7819, 13.9152], [0.8987, 8.3688, 14.6973], [4.6185, 0.8611, 10.3768], [6.4691, 4.0978, 11.254], [4.6112, 2.7076, 12.2377], [4.6561, 0.2623, 12.8152], [6.4978, 1.7417, 13.8959], [4.6153, 3.2455, 14.6998], [4.6239, 5.794, 10.3955], [6.4773, 9.0209, 11.243], [4.6359, 7.6395, 12.2682], [4.5879, 5.1867, 12.8869], [6.4682, 6.6436, 13.9578], [4.6478, 8.3689, 14.6973], [8.3196, 0.8563, 10.3749], [10.17, 4.0979, 11.254], [8.3196, 2.7112, 12.2494], [8.3196, 0.2616, 12.828], [10.1415, 1.7415, 13.8958], [8.3197, 3.3781, 14.6872], [8.3195, 5.7929, 10.3874], [10.1618, 9.021, 11.243], [8.3195, 7.627, 12.279], [8.3196, 5.184, 12.8371], [10.171, 6.6436, 13.9578], [8.3196, 8.3019, 14.7067], [2.7732, 4.79, 15.4406]]}}}, {"form": 2, "energy, eV": {"PBEsol": 0.2, "RPBE": 0.09}, "in r²SCAN": {"parts": [{"part": "Si vacancy", "site's depth under the top": 0.0}, {"part": "Si on Ni's site", "site's depth under the top": 0.3}, {"part": "Ni adatom", "height over the top": 0.34, "straight beneath": "no atom", "neighbours": {"Si": "1 at 2.18, 1 at 2.22, 1 at 2.33, 1 at 2.48", "Ni": "2 at 2.65, 1 at 2.79"}}, {"part": "Ni adatom", "height over the top": 0.34, "straight beneath": "no atom", "neighbours": {"Si": "1 at 2.18, 1 at 2.22, 1 at 2.33, 1 at 2.48", "Ni": "2 at 2.65, 1 at 2.79"}}], "the parts' distances from each other, from an antisite's lattice site": [2.46, 3.9, 3.9, 1.96, 1.95, 2.79], "other atoms far off any site, with that distance": [["Si", 0.62]], "its vibrations' entropy over form 1's, in k": 1.1, "its share of these defects at 300 °C": 0.1}}, {"form": 3, "energy, eV": {"r²SCAN": 0.69, "PBEsol": 0.79, "RPBE": 0.55}, "in r²SCAN": {"parts": [{"part": "Ni vacancy", "site's depth under the top": 0.3}, {"part": "Ni adatom", "height over the top": 0.35, "straight beneath": "Ni, 6.6 down", "neighbours": {"Si": "1 at 2.18, 2 at 2.24", "Ni": "1 at 2.47, 1 at 2.55"}}, {"part": "Ni adatom", "height over the top": 0.35, "straight beneath": "Ni, 6.6 down", "neighbours": {"Si": "1 at 2.18, 2 at 2.24", "Ni": "1 at 2.46, 1 at 2.55"}}], "the parts' distances from each other": [2.36, 2.36, 3.46]}}, {"form": 4, "energy, eV": {"r²SCAN": 0.76, "PBEsol": 0.82, "RPBE": 0.6}, "in r²SCAN": {"parts": [{"part": "Ni vacancy", "site's depth under the top": 1.1}, {"part": "Ni adatom", "height over the top": 0.1, "straight beneath": "Ni, 6.4 down", "neighbours": {"Si": "3 at 2.15", "Ni": "2 at 2.54"}}, {"part": "Ni adatom", "height over the top": 0.63, "straight beneath": "Ni, 6.9 down", "neighbours": {"Si": "3 at 2.27", "Ni": "2 at 2.45, 1 at 2.48"}}], "the parts' distances from each other": [2.1, 3.49, 4.79], "other atoms far off any site, with that distance": [["Si", 0.66], ["Si", 0.66]]}}, {"form": 5, "energy, eV": {"r²SCAN": 0.77, "PBEsol": 0.85, "RPBE": 0.62}, "in r²SCAN": {"parts": [{"part": "Ni adatom", "height over the top": 0.09, "straight beneath": "Ni, 6.4 down", "neighbours": {"Si": "1 at 2.15, 2 at 2.20", "Ni": "2 at 2.57, 1 at 2.62"}}], "other atoms far off any site, with that distance": [["Ni", 1.89]]}}, {"form": 6, "energy, eV": {"r²SCAN": 0.82, "PBEsol": 0.8, "RPBE": 0.72}, "in r²SCAN": {"parts": [{"part": "Ni adatom", "height over the top": 0.98, "straight beneath": "Ni, 2.3 down", "neighbours": {"Si": "2 at 2.25", "Ni": "1 at 2.33, 2 at 2.58"}}]}}], "hops, with energies likewise": [{"hop": 1, "from form": 1, "to form": 2, "moves": ["Ni goes 2.04 Å, from Ni's site to off the sites", "Si goes 1.88 Å, from Si's site to Ni's site"], "saddle, eV": {"r²SCAN": 0.6, "PBEsol": 0.62, "RPBE": 0.47}, "r²SCAN Vineyard prefactor from form 1, THz": 3.2}, {"hop": 2, "from form": 1, "to form": 6, "moves": ["Ni goes 2.31 Å"], "saddle, eV": {"r²SCAN": 1.06, "PBEsol": 1.08, "RPBE": 0.91}}, {"hop": 3, "from form": 1, "to form": 3, "moves": ["Ni goes 2.44 Å, from Ni's site to off the sites"], "saddle, eV": {"r²SCAN": 1.14, "PBEsol": 1.18, "RPBE": 0.97}}, {"hop": 4, "from form": 5, "to form": 1, "moves": ["Ni goes 1.84 Å, from off the sites to Ni's site"], "saddle, eV": {"r²SCAN": 1.17, "PBEsol": 1.2, "RPBE": 1.0}, "r²SCAN Vineyard prefactor from form 1, THz": 11.0}, {"hop": 5, "from form": 5, "to form": 4, "moves": ["Ni goes 2.14 Å", "Ni swings aside and back"], "saddle, eV": {"r²SCAN": 1.15, "PBEsol": 1.19, "RPBE": 0.9}, "r²SCAN Vineyard prefactor from form 1, THz": 26.0}, {"hop": 6, "from form": 1, "to form": 4, "moves": ["Ni goes 1.96 Å, from Ni's site to off the sites"], "saddle, eV": {"r²SCAN": 1.2, "PBEsol": 1.27, "RPBE": 1.01}, "r²SCAN Vineyard prefactor from form 1, THz": 20.0}, {"hop": 7, "from form": 6, "to form": 2, "moves": ["Ni goes 2.59 Å", "Ni goes 1.95 Å, from Ni's site to off the sites", "Si goes 1.81 Å, from Si's site to Ni's site"], "saddle, eV": {"r²SCAN": 1.25, "PBEsol": 1.23, "RPBE": 1.1}, "r²SCAN Vineyard prefactor from form 1, THz": 8.5}], "directions": {"along [010]": {"the hops in one period of r²SCAN's route, each in some orientation and sense": [1, 1], "limiting hop": {"r²SCAN": 1, "PBEsol": 1, "RPBE": 1}, "migration barrier, eV": {"r²SCAN": 0.6, "PBEsol": 0.62, "RPBE": 0.47, "spread": "0.15 eV, or 27% of their mean size"}, "rates": {"r²SCAN unstable mode, i THz": 1.9, "r²SCAN Vineyard prefactor from form 1, in the fixed cell, THz": 3.2, "log10 of the passages over one such saddle each way, per second, over the number of defects in the lowest form": {"100 °C": {"r²SCAN": 4.4, "PBEsol": 4.1, "RPBE": 6.1, "spread": 2.0}, "300 °C": {"r²SCAN": 7.2, "PBEsol": 7.0, "RPBE": 8.3, "spread": 1.3}, "400 °C": {"r²SCAN": 8.0, "PBEsol": 7.8, "RPBE": 9.0, "spread": 1.2}}}, "log10 of the defect's own diffusion coefficient at 300 °C, in cm²/s": {"r²SCAN": -8.0, "PBEsol": -8.2, "RPBE": -7.0}, "limiting saddle, in r²SCAN": {"moving atoms": [{"element": "Ni", "off the straight line": 0.09, "neighbours": {"Si": "1 at 2.14, 1 at 2.19, 1 at 2.26", "Ni": "1 at 2.56, 1 at 2.59, 1 at 2.75"}, "Bader charge": -0.43}, {"element": "Si", "off the straight line": 0.19, "neighbours": {"Ni": "1 at 2.17, 1 at 2.19, 1 at 2.23, 1 at 2.41, 1 at 2.60"}, "Bader charge": 0.57}], "structure": {"elements, in order": "Si18Ni24Si18Ni37", "positions": [[2.7732, 3.8968, 6.5], [0.9244, 1.0348, 8.1031], [0.9244, 3.5006, 10.0044], [2.7732, 8.8284, 6.5], [0.9244, 5.9664, 8.1031], [0.9244, 8.4322, 10.0044], [6.4708, 3.8968, 6.5], [4.622, 1.0348, 8.1031], [4.622, 3.5006, 10.0044], [6.4708, 8.8284, 6.5], [4.622, 5.9664, 8.1031], [4.622, 8.4322, 10.0044], [10.1683, 3.8968, 6.5], [8.3195, 1.0348, 8.1031], [8.3195, 3.5006, 10.0044], [10.1683, 8.8284, 6.5], [8.3195, 5.9664, 8.1031], [8.3195, 8.4322, 10.0044], [2.7732, 1.6238, 6.8815], [0.9244, 3.3078, 7.7216], [2.7732, 4.7223, 8.7452], [2.7732, 2.2565, 9.3623], [2.7732, 6.5554, 6.8815], [0.9244, 8.2394, 7.7216], [2.7732, 9.6539, 8.7452], [2.7732, 7.1881, 9.3623], [6.4708, 1.6238, 6.8815], [4.622, 3.3078, 7.7216], [6.4708, 4.7223, 8.7452], [6.4708, 2.2565, 9.3623], [6.4708, 6.5554, 6.8815], [4.622, 8.2394, 7.7216], [6.4708, 9.6539, 8.7452], [6.4708, 7.1881, 9.3623], [10.1683, 1.6238, 6.8815], [8.3195, 3.3078, 7.7216], [10.1683, 4.7223, 8.7452], [10.1683, 2.2565, 9.3623], [10.1683, 6.5554, 6.8815], [8.3195, 8.2394, 7.7216], [10.1683, 9.6539, 8.7452], [10.1683, 7.1881, 9.3623], [2.7653, 1.4643, 11.6178], [2.7282, 3.7541, 13.5024], [1.0445, 1.9183, 14.8146], [2.7631, 6.3772, 11.6404], [2.7803, 8.9767, 13.5547], [1.0109, 6.1016, 15.1795], [6.4858, 1.4311, 11.5931], [6.4318, 4.0498, 13.5934], [4.8271, 0.8541, 15.0603], [6.4585, 6.4061, 11.62], [6.513, 8.9396, 13.5982], [4.5894, 5.888, 15.0736], [10.1737, 1.4589, 11.6631], [10.0597, 4.0508, 13.3907], [8.2925, 0.9139, 15.0549], [10.1781, 6.3827, 11.6713], [10.1787, 8.8856, 13.5646], [8.2651, 5.8519, 15.0407], [0.9173, 0.8667, 10.421], [2.7669, 4.0925, 11.2353], [0.9145, 2.7425, 12.3554], [0.8971, 0.3324, 13.0124], [2.9772, 1.5181, 13.9146], [0.2882, 3.9617, 15.0748], [0.9182, 5.7929, 10.4036], [2.7716, 9.0506, 11.2366], [0.9237, 7.6684, 12.2488], [0.9856, 5.211, 12.9138], [2.8131, 6.7462, 13.9246], [0.9256, 8.245, 14.6597], [4.617, 0.8611, 10.3738], [6.4606, 4.1151, 11.2457], [4.6412, 2.6928, 12.2313], [4.7192, 0.2225, 12.7869], [6.5319, 1.7653, 13.878], [4.6283, 3.2503, 14.6938], [4.6146, 5.7927, 10.3894], [6.4835, 8.9995, 11.2504], [4.6098, 7.6356, 12.2531], [4.5609, 5.1725, 12.8616], [6.4186, 6.648, 13.9551], [4.6498, 8.3366, 14.701], [8.3352, 0.8594, 10.3851], [10.1714, 4.1117, 11.176], [8.313, 2.7331, 12.2349], [8.3443, 0.2652, 12.8489], [10.0837, 1.8128, 13.9564], [8.3024, 3.452, 14.7082], [8.326, 5.8091, 10.3801], [10.1697, 9.0436, 11.2474], [8.3414, 7.6416, 12.2861], [8.2369, 5.2317, 12.8136], [10.175, 6.5578, 14.018], [8.3415, 8.2751, 14.7157], [2.7122, 4.6941, 15.4772]]}}}, "across [010]": {"the hops in one period of r²SCAN's route, each in some orientation and sense": [6, 5, 4], "limiting hop": {"r²SCAN": 6, "PBEsol": 7, "RPBE": 6}, "migration barrier, eV": {"r²SCAN": 1.2, "PBEsol": 1.23, "RPBE": 1.01, "spread": "0.22 eV, or 19% of their mean size"}, "rates": {"r²SCAN unstable mode, i THz": 2.0, "r²SCAN Vineyard prefactor from form 1, in the fixed cell, THz": 20.0, "prefactor in a method with another limiting hop or lowest form, from r²SCAN's vibrations of those, as used, THz": {"PBEsol": 8.5}, "log10 of the passages over one such saddle each way, per second, over the number of defects in the lowest form": {"100 °C": {"r²SCAN": -3.0, "PBEsol": -3.7, "RPBE": -0.4, "spread": 3.3}, "300 °C": {"r²SCAN": 2.7, "PBEsol": 2.1, "RPBE": 4.4, "spread": 2.3}, "400 °C": {"r²SCAN": 4.3, "PBEsol": 3.7, "RPBE": 5.7, "spread": 2.0}}}, "log10 of the defect's own diffusion coefficient at 300 °C, in cm²/s": {"r²SCAN": -12.1, "PBEsol": -12.1, "RPBE": -10.7}, "limiting saddle, in r²SCAN": {"moving atoms": [{"element": "Ni", "off the straight line": 0.11, "neighbours": {"Si": "2 at 2.15, 1 at 2.19", "Ni": "1 at 2.62"}, "Bader charge": -0.54}], "structure": {"elements, in order": "Si18Ni24Si18Ni37", "positions": [[2.7732, 3.8968, 6.5], [0.9244, 1.0348, 8.1031], [0.9244, 3.5006, 10.0044], [2.7732, 8.8284, 6.5], [0.9244, 5.9664, 8.1031], [0.9244, 8.4322, 10.0044], [6.4708, 3.8968, 6.5], [4.622, 1.0348, 8.1031], [4.622, 3.5006, 10.0044], [6.4708, 8.8284, 6.5], [4.622, 5.9664, 8.1031], [4.622, 8.4322, 10.0044], [10.1683, 3.8968, 6.5], [8.3195, 1.0348, 8.1031], [8.3195, 3.5006, 10.0044], [10.1683, 8.8284, 6.5], [8.3195, 5.9664, 8.1031], [8.3195, 8.4322, 10.0044], [2.7732, 1.6238, 6.8815], [0.9244, 3.3078, 7.7216], [2.7732, 4.7223, 8.7452], [2.7732, 2.2565, 9.3623], [2.7732, 6.5554, 6.8815], [0.9244, 8.2394, 7.7216], [2.7732, 9.6539, 8.7452], [2.7732, 7.1881, 9.3623], [6.4708, 1.6238, 6.8815], [4.622, 3.3078, 7.7216], [6.4708, 4.7223, 8.7452], [6.4708, 2.2565, 9.3623], [6.4708, 6.5554, 6.8815], [4.622, 8.2394, 7.7216], [6.4708, 9.6539, 8.7452], [6.4708, 7.1881, 9.3623], [10.1683, 1.6238, 6.8815], [8.3195, 3.3078, 7.7216], [10.1683, 4.7223, 8.7452], [10.1683, 2.2565, 9.3623], [10.1683, 6.5554, 6.8815], [8.3195, 8.2394, 7.7216], [10.1683, 9.6539, 8.7452], [10.1683, 7.1881, 9.3623], [2.7708, 1.4897, 11.6924], [2.735, 3.6159, 13.535], [1.0388, 1.5273, 14.8552], [2.7718, 6.3388, 11.6276], [2.7821, 8.7434, 13.3832], [0.991, 5.9897, 15.1022], [6.4745, 1.4271, 11.6094], [6.425, 4.0138, 13.5807], [4.9948, 0.8267, 15.1375], [6.464, 6.3916, 11.6178], [6.4995, 8.9886, 13.5995], [4.6577, 5.9571, 15.074], [10.1716, 1.448, 11.6353], [10.0942, 4.09, 13.4893], [8.3585, 0.8891, 15.052], [10.1724, 6.3775, 11.6445], [10.2006, 8.8912, 13.5647], [8.2842, 5.8591, 15.0363], [0.9305, 0.8798, 10.4163], [2.7669, 4.0617, 11.2627], [0.9087, 2.7156, 12.3205], [0.9437, 0.2808, 12.9416], [2.8598, 0.3809, 14.9291], [0.749, 3.6782, 14.7674], [0.9205, 5.7865, 10.3839], [2.7769, 9.093, 11.1921], [0.9373, 7.6505, 12.2154], [0.9537, 5.2106, 12.8332], [2.8174, 6.623, 13.9126], [0.9726, 8.2341, 14.6675], [4.615, 0.8722, 10.3899], [6.4745, 4.1134, 11.2413], [4.6396, 2.7017, 12.2423], [4.6169, 0.2781, 12.8517], [6.575, 1.7336, 13.8857], [4.6252, 3.1141, 14.7012], [4.6179, 5.7823, 10.3921], [6.475, 9.0062, 11.2576], [4.6084, 7.6313, 12.2398], [4.579, 5.1424, 12.8822], [6.451, 6.6834, 13.9333], [4.6401, 8.3365, 14.6949], [8.3225, 0.8566, 10.3821], [10.1627, 4.0989, 11.2135], [8.3181, 2.7247, 12.2517], [8.3705, 0.2596, 12.8356], [10.1269, 1.8241, 13.9261], [8.2948, 3.4395, 14.7015], [8.3245, 5.8015, 10.3776], [10.1676, 9.0306, 11.2457], [8.3323, 7.6365, 12.2778], [8.2565, 5.2205, 12.8233], [10.186, 6.6045, 13.9762], [8.3529, 8.2952, 14.7032], [2.8611, 4.707, 15.4776]]}}}}, "for reference, copper's adatom on (111), calculated alike": {"migration barrier, eV": {"r²SCAN": 0.05, "PBEsol": 0.05, "RPBE": 0.05}, "activation energy, with its formation, eV": {"r²SCAN": 0.94, "PBEsol": 0.99, "RPBE": 0.75}}, "doubts": ["In r²SCAN the Si vacancy on (001) forms for under 0.15 eV, so in equilibrium this face wouldn't stay as it was cut.", "Some of these results are doubtful; see the notes after them."], "notes_on_the_results": {"doubts": ["In r²SCAN the Ni adatom on (001) forms for under 0.15 eV, so in equilibrium this face wouldn't stay as it was cut."]}, "run_times": ["r²SCAN relaxation of the crystal, and its stresses in each functional, in the DFT code (12 atoms): 153 s on 16 vCPUs (AMD EPYC).", "r²SCAN relaxation of the clean face in the DFT code (16 atoms): 43 s on 16 vCPUs (Intel Xeon).", "r²SCAN relaxation, 2 runs (96 to 97 atoms): 122 to 393 s each on 16 vCPUs (Intel Xeon, Intel Xeon Platinum 8488C).", "r²SCAN single point, with a search for lower electronic states, in the DFT code, 3 runs (96 to 97 atoms): 35 to 47 s each on one H100.", "PBEsol single point, with a search for lower electronic states, in the DFT code, 8 runs (96 to 97 atoms): 157 to 528 s each on 16 vCPUs (AMD EPYC, AMD EPYC 9R45, Intel Xeon).", "RPBE single point, with a search for lower electronic states, in the DFT code, 10 runs (96 to 97 atoms): 193 to 742 s each on 16 vCPUs (AMD EPYC, AMD EPYC 9755, Intel Xeon).", "r²SCAN vibrations in the DFT code (96 atoms): 1,898 s on 16 vCPUs (AMD EPYC).", "search for forms and paths on a learned potential, 2 runs (97 atoms): 1,054 to 1,288 s each on 16 vCPUs (AMD EPYC).", "r²SCAN single points on proposed structures in the DFT code, 4 runs (97 atoms): 9 to 22 s each on one H100.", "r²SCAN relaxation, 5 runs (97 atoms): 11 to 15 s each on one H100.", "r²SCAN climbing-image elastic band in the DFT code, 4 runs (97 atoms): 40 to 51 s each on one H100.", "r²SCAN climbing-image elastic band in the DFT code, 5 runs (97 atoms): 577 to 3,669 s each on 16 vCPUs (AMD EPYC, AMD EPYC 9R45, Intel Xeon Platinum 8488C).", "r²SCAN single point, with a search for lower electronic states, in the DFT code, 11 runs (97 atoms): 418 to 2,156 s each on 16 vCPUs (AMD EPYC, Intel Xeon).", "PBEsol single point, with a search for lower electronic states, in the DFT code, 6 runs (97 atoms): 15 to 30 s each on one H100.", "r²SCAN vibrations, for some of the atoms, in the DFT code, 15 runs (97 atoms): 155 to 222 s each on one H100.", "RPBE single point, with a search for lower electronic states, in the DFT code, 4 runs (97 atoms): 16 to 21 s each on one H100."]}